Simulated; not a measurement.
{"formula": "Rb2TiF6", "space_group": "P6_3mc", "property": "band gap", "method": {"name": "HSE06, without phonons or spin–orbit coupling, but for the values that name the coupling", "program": "dft", "known_error": "We have no test on such crystals, and in our tests on other compounds of early transition metals HSE06 was usually wider than the measured gap, mostly an edge of absorption, by 0.4 to 1.0 eV."}, "structure": {"cell": {"a": 5.999, "c": 9.617}, "sites": [["Rb", "2a", 0, 0, 0], ["Rb", "2b", "1/3", "2/3", 0.2256], ["Ti", "2b", "1/3", "2/3", 0.8399], ["F", "6c", 0.1818, 0.8182, 0.7347], ["F", "6c", 0.4787, 0.5213, 0.9556]], "relaxed_in": "r²SCAN", "starting_structure": "a calculated one from the Materials Cloud three-dimensional crystals database, as copied in the data set Massive Atomic Diversity"}, "values": {"band_gap_eV": 7.26, "gap_type": "direct", "valence_top_at": "Γ", "conduction_bottom_at": "Γ", "least_direct_gap_eV": 7.26, "band_gap_with_spin_orbit_eV": 7.25}, "ground_state": {"method": "r²SCAN", "program": "dft", "energy_above_hull_meV_per_atom": 8, "band_gap_eV": 5.59, "magnetic_order": "none"}, "notes_on_the_results": {"notes": ["The conduction bands are as low at L, to within 0.01 eV.", "The gap with spin–orbit coupling is HSE06's, less the 0.01 eV that the coupling takes from the gap in r²SCAN on this structure.", "The remaining notes are on the crystal's structure and ground state.", "The crystal lies 8 meV per atom above another structure of this formula, one built by analogy with a form of Rb₂HfF₆, in space group P-3m1."]}, "run_times": {"this_property": ["HSE06 single point with band energies (18 atoms, 32 k-points, bands at 3 k-points): 40 s on 16 vCPUs (AMD EPYC).", "r²SCAN+SOC single point with band energies (18 atoms, 48 k-points, with a search for the band edges over many further k-points): 36 s on 16 vCPUs (AMD EPYC).", "Together these used 20 vCPU-minutes.", "Of these, the runs added for a study of the band edges with spin–orbit coupling (methods run: r²SCAN+SOC) used 9.6 vCPU-minutes.", "A calculation may also rest on runs that weren't added for it."]}}